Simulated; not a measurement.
{"material": "Ni(111) on Al-ended Ti₂AlC(0001) (211 MAX structure)", "family": "metal films on ceramics with which they would react", "design": {"metal": "Ni(111)", "substrate": "Ti2AlC(0001):Al"}, "interface": "Ni(111) on Al-ended Ti₂AlC(0001) (211 MAX structure)", "metal_structure": "fcc", "model": "A clean film on a clean face, at 0 K. It is strained to a common cell with at least six of its atoms to a layer, and never to a smaller one or a multiple of that, even where the two lattices match, so it usually meets the face at many different sites. The work of adhesion is the work to part them, or twice the metal's surface energy if that is less. The contact angle follows from it by the Young–Dupré equation.", "method": "r²SCAN+rVV10 with PAW at 450 eV, in the DFT code. The learned potential PET-MAD searched for the face's reconstruction and the film's placing, and DFT relaxed the lowest that it found, with the ceramic's lower half held and the film's outer layers rigid. There is no dipole correction. Each material's crystal and surface energy, and an insulator's band edges, were calculated once beforehand, and aren't among this design's timed runs.", "check_against_measurements": {"summary": "This method failed its check. On 45 pairs that would react, changes in the work of adhesion were 1.3 J/m² from those of liquid drops, mostly read at second hand, where 0.45 was allowed and predicting none gives 0.94. Under half of the large changes had the right sign. The drops' works were divided by 0.78, for temperature. A real drop lies on the products of its reaction, while this film lies on the unreacted crystal. The angle was not scored, and the height and any barrier are unchecked.", "properties": {}}, "known_limit": "The work to part is the strained film's, while the metal's surface energy is the unstrained one. The contact angle, the cap on the work of adhesion and any interface energy therefore mix the two, and may be biased where the strain changes the film's area by over 5%, as it does in this cell. The size of that bias wasn't calculated.", "warnings": ["This face's ending names its highest atoms, or an ionic crystal's highest cation, which needn't make up its whole outer plane.", "The pair was screened for reactions by a potential with no spin, which can miss this metal's."], "caution": "Some of these results are doubtful; see the notes after them.", "work_of_adhesion_J_per_m2": 4.13, "work_to_part_J_per_m2": 4.13, "work_to_part_before_sides_relax_J_per_m2": 4.36, "work_to_part_by_PET_MAD_J_per_m2": 4.33, "given_back_as_sides_relax_J_per_m2": {"film": 0.12, "ceramic": 0.1}, "contact_angle_degrees": 48, "metal_surface_energy_J_per_m2": 2.47, "ceramic_surface_energy_mean_of_both_faces_J_per_m2": 2.33, "first_layer_above_highest_ceramic_atom_angstrom": 1.94, "first_layer_to_nearest_ceramic_atom": {"Ni–Al": {"least_angstrom": 2.27, "mean_angstrom": 2.37, "film_atoms": 13, "film_atoms_near_the_least": 13, "near_means_within_angstrom": 0.35}, "Ni–Ti": {"least_angstrom": 4.2, "mean_angstrom": 4.39, "film_atoms": 13, "film_atoms_near_the_least": 13, "near_means_within_angstrom": 0.35}, "Ni–C": {"least_angstrom": 5.35, "mean_angstrom": 5.52, "film_atoms": 13, "film_atoms_near_the_least": 13, "near_means_within_angstrom": 0.35}}, "in_the_top_angstrom_of_a_cell_of_the_bare_face": "1 Al", "area_angstrom2": 72.5, "film_principal_strains": [0.0352, 0.0352], "angle_as_laid_between_film_shortest_in_plane_bond_and_face_shortest_repeat_degrees": 13.9, "k_mesh": [3, 3, 1], "crystals": ["Ti₂AlC is indexed in P63/mmc, with a = 3.049 Å, c = 13.687 Å, as DFT relaxed it. It started from the Materials Project's entry mp-12990, which PET-MAD relaxed first."], "structure_relaxed_by_PET_MAD": {"cell_angstrom": [[-4.574, -7.923, 0.0], [9.148, 0.0, 0.0], [0.0, 0.0, 30.299]], "elements": ["Al", "Al", "Al", "Al", "Al", "Al", "Al", "Al", "Al", "Ti", "Ti", "Ti", "Ti", "Ti", "Ti", "Ti", "Ti", "Ti", "C", "C", "C", "C", "C", "C", "C", "C", "C", "Ti", "Ti", "Ti", "Ti", "Ti", "Ti", "Ti", "Ti", "Ti", "Al", "Al", "Al", "Al", "Al", "Al", "Al", "Al", "Al", "Ti", "Ti", "Ti", "Ti", "Ti", "Ti", "Ti", "Ti", "Ti", "C", "C", "C", "C", "C", "C", "C", "C", "C", "Ti", "Ti", "Ti", "Ti", "Ti", "Ti", "Ti", "Ti", "Ti", "Ni", "Ni", "Ni", "Ni", "Ni", "Ni", "Ni", "Ni", "Ni", "Ni", "Ni", "Ni", "Ni", "Ni", "Ni", "Ni", "Ni", "Ni", "Ni", "Ni", "Ni", "Ni", "Ni", "Ni", "Ni", "Ni", "Ni", "Ni", "Ni", "Ni", "Ni", "Ni", "Ni", "Ni", "Ni", "Ni", "Ni", "Ni", "Ni", "Ni", "Ni", "Ni", "Ni", "Ni", "Ni", "Ni", "Ni", "Ni", "Ni", "Ni", "Ni", "Ni"], "positions_angstrom": [[6.187, -1.677, 16.928], [-0.002, -1.362, 16.971], [3.342, -1.941, 16.96], [4.557, -4.547, 16.973], [-1.691, -4.279, 16.974], [1.183, -4.623, 16.964], [2.93, -6.962, 16.938], [-2.899, -6.957, 16.975], [-0.021, -7.188, 16.928], [7.616, -0.865, 14.612], [1.545, -0.873, 14.642], [4.578, -0.886, 14.606], [6.075, -3.513, 14.627], [-0.021, -3.501, 14.644], [3.035, -3.545, 14.64], [4.574, -6.178, 14.631], [-1.516, -6.146, 14.63], [1.507, -6.172, 14.608], [4.581, -7.926, 13.485], [-1.524, -7.916, 13.486], [1.52, -7.924, 13.46], [7.612, -2.638, 13.488], [1.519, -2.641, 13.512], [4.559, -2.65, 13.481], [6.094, -5.282, 13.49], [-0.008, -5.269, 13.483], [3.046, -5.291, 13.487], [6.091, -1.766, 12.325], [0.0, -1.762, 12.34], [3.04, -1.764, 12.338], [4.567, -4.408, 12.335], [-1.533, -4.397, 12.335], [1.519, -4.397, 12.339], [3.051, -7.044, 12.326], [-3.049, -7.042, 12.336], [-0.008, -7.037, 12.325], [7.624, -0.88, 10.059], [1.525, -0.88, 10.059], [4.574, -0.88, 10.059], [6.099, -3.521, 10.059], [0.0, -3.521, 10.059], [3.049, -3.521, 10.059], [4.574, -6.162, 10.059], [-1.525, -6.162, 10.059], [1.525, -6.162, 10.059], [6.098, -1.761, 7.792], [-0.001, -1.761, 7.792], [3.049, -1.761, 7.792], [4.574, -4.402, 7.792], [-1.525, -4.402, 7.792], [1.524, -4.402, 7.792], [3.049, -7.043, 7.792], [-3.05, -7.043, 7.792], [-0.001, -7.043, 7.792], [9.148, -0.0, 6.618], [3.049, -0.0, 6.618], [6.098, -0.0, 6.618], [7.623, -2.641, 6.618], [1.524, -2.641, 6.618], [4.574, -2.641, 6.618], [6.098, -5.282, 6.618], [-0.001, -5.282, 6.618], [3.049, -5.282, 6.618], [7.623, -0.88, 5.5], [1.524, -0.88, 5.5], [4.574, -0.88, 5.5], [6.098, -3.521, 5.5], [-0.0, -3.521, 5.5], [3.049, -3.521, 5.5], [4.574, -6.162, 5.5], [-1.525, -6.162, 5.5], [1.524, -6.162, 5.5], [3.615, -5.78, 18.878], [2.84, -8.427, 18.798], [5.186, -7.742, 18.884], [7.763, -7.045, 18.88], [1.244, -6.432, 18.794], [2.179, -10.812, 18.881], [4.606, -10.248, 19.012], [6.958, -9.409, 18.968], [0.324, -8.83, 18.792], [6.052, -5.258, 18.8], [4.085, -12.624, 18.899], [-2.656, -11.853, 18.991], [-0.315, -11.187, 18.89], [2.183, -5.441, 20.859], [1.458, -7.88, 20.813], [3.877, -7.263, 20.843], [6.348, -6.666, 20.837], [8.871, -6.086, 20.85], [0.772, -10.289, 20.845], [3.19, -9.722, 20.869], [5.624, -9.088, 20.901], [-1.007, -8.469, 20.857], [0.076, -12.721, 20.839], [2.536, -12.186, 20.842], [5.001, -11.582, 20.911], [-1.682, -10.873, 20.9], [0.752, -5.034, 22.798], [0.049, -7.471, 22.798], [2.512, -6.862, 22.798], [4.975, -6.252, 22.798], [7.438, -5.643, 22.798], [-0.655, -9.909, 22.798], [1.808, -9.3, 22.798], [4.271, -8.69, 22.798], [6.734, -8.081, 22.798], [-1.359, -12.347, 22.798], [1.104, -11.737, 22.798], [3.567, -11.128, 22.798], [6.03, -10.518, 22.798], [3.567, -5.846, 24.799], [2.864, -8.284, 24.799], [5.327, -7.674, 24.799], [7.79, -7.065, 24.799], [1.104, -6.456, 24.799], [2.16, -10.722, 24.799], [4.623, -10.112, 24.799], [7.086, -9.503, 24.799], [0.401, -8.893, 24.799], [6.03, -5.237, 24.799], [3.919, -12.55, 24.799], [-2.766, -11.94, 24.799], [-0.303, -11.331, 24.799]]}, "structure_relaxed_by_DFT": {"cell_angstrom": [[-4.574, -7.923, 0.0], [9.148, 0.0, 0.0], [0.0, 0.0, 30.299]], "elements": ["Al", "Al", "Al", "Al", "Al", "Al", "Al", "Al", "Al", "Ti", "Ti", "Ti", "Ti", "Ti", "Ti", "Ti", "Ti", "Ti", "C", "C", "C", "C", "C", "C", "C", "C", "C", "Ti", "Ti", "Ti", "Ti", "Ti", "Ti", "Ti", "Ti", "Ti", "Al", "Al", "Al", "Al", "Al", "Al", "Al", "Al", "Al", "Ti", "Ti", "Ti", "Ti", "Ti", "Ti", "Ti", "Ti", "Ti", "C", "C", "C", "C", "C", "C", "C", "C", "C", "Ti", "Ti", "Ti", "Ti", "Ti", "Ti", "Ti", "Ti", "Ti", "Ni", "Ni", "Ni", "Ni", "Ni", "Ni", "Ni", "Ni", "Ni", "Ni", "Ni", "Ni", "Ni", "Ni", "Ni", "Ni", "Ni", "Ni", "Ni", "Ni", "Ni", "Ni", "Ni", "Ni", "Ni", "Ni", "Ni", "Ni", "Ni", "Ni", "Ni", "Ni", "Ni", "Ni", "Ni", "Ni", "Ni", "Ni", "Ni", "Ni", "Ni", "Ni", "Ni", "Ni", "Ni", "Ni", "Ni", "Ni", "Ni", "Ni", "Ni", "Ni"], "positions_angstrom": [[6.193, -1.675, 16.906], [0.006, -1.35, 16.941], [3.347, -1.944, 16.936], [4.555, -4.551, 16.944], [-1.7, -4.287, 16.947], [1.164, -4.598, 16.94], [2.926, -6.954, 16.911], [-2.909, -6.944, 16.944], [-0.031, -7.174, 16.907], [7.613, -0.862, 14.614], [1.543, -0.867, 14.643], [4.579, -0.878, 14.611], [6.073, -3.509, 14.63], [-0.024, -3.498, 14.643], [3.036, -3.539, 14.642], [4.571, -6.174, 14.632], [-1.517, -6.143, 14.631], [1.508, -6.166, 14.612], [4.58, -7.922, 13.481], [-1.524, -7.912, 13.482], [1.518, -7.918, 13.459], [7.61, -2.631, 13.484], [1.518, -2.635, 13.507], [4.557, -2.644, 13.479], [6.092, -5.276, 13.485], [-0.008, -5.263, 13.48], [3.043, -5.285, 13.483], [6.09, -1.76, 12.329], [-0.001, -1.758, 12.343], [3.039, -1.759, 12.341], [4.566, -4.402, 12.34], [-1.533, -4.392, 12.34], [1.519, -4.391, 12.342], [3.05, -7.039, 12.33], [-3.05, -7.037, 12.34], [-0.007, -7.032, 12.329], [7.624, -0.88, 10.059], [1.525, -0.88, 10.059], [4.574, -0.88, 10.059], [6.099, -3.521, 10.059], [0.0, -3.521, 10.059], [3.049, -3.521, 10.059], [4.574, -6.162, 10.059], [-1.525, -6.162, 10.059], [1.525, -6.162, 10.059], [6.098, -1.761, 7.792], [-0.001, -1.761, 7.792], [3.049, -1.761, 7.792], [4.574, -4.402, 7.792], [-1.525, -4.402, 7.792], [1.524, -4.402, 7.792], [3.049, -7.043, 7.792], [-3.05, -7.043, 7.792], [-0.001, -7.043, 7.792], [9.148, -0.0, 6.618], [3.049, -0.0, 6.618], [6.098, -0.0, 6.618], [7.623, -2.641, 6.618], [1.524, -2.641, 6.618], [4.574, -2.641, 6.618], [6.098, -5.282, 6.618], [-0.001, -5.282, 6.618], [3.049, -5.282, 6.618], [7.623, -0.88, 5.5], [1.524, -0.88, 5.5], [4.574, -0.88, 5.5], [6.098, -3.521, 5.5], [-0.0, -3.521, 5.5], [3.049, -3.521, 5.5], [4.574, -6.162, 5.5], [-1.525, -6.162, 5.5], [1.524, -6.162, 5.5], [3.642, -5.81, 18.884], [2.861, -8.43, 18.803], [5.228, -7.755, 18.893], [7.758, -7.029, 18.881], [1.248, -6.421, 18.8], [2.165, -10.813, 18.884], [4.62, -10.26, 18.988], [6.97, -9.425, 18.966], [0.318, -8.834, 18.799], [6.049, -5.251, 18.83], [4.073, -12.606, 18.902], [-2.638, -11.878, 18.987], [-0.32, -11.21, 18.894], [2.194, -5.446, 20.87], [1.466, -7.886, 20.815], [3.893, -7.276, 20.853], [6.357, -6.67, 20.854], [8.881, -6.081, 20.856], [0.772, -10.291, 20.853], [3.206, -9.732, 20.871], [5.632, -9.106, 20.907], [-1.007, -8.469, 20.864], [0.076, -12.724, 20.856], [2.546, -12.182, 20.856], [5.018, -11.578, 20.916], [-1.683, -10.873, 20.908], [0.76, -5.037, 22.82], [0.056, -7.475, 22.82], [2.519, -6.865, 22.82], [4.982, -6.256, 22.82], [7.445, -5.646, 22.82], [-0.648, -9.912, 22.82], [1.815, -9.303, 22.82], [4.278, -8.694, 22.82], [6.741, -8.084, 22.82], [-1.351, -12.35, 22.82], [1.112, -11.741, 22.82], [3.575, -11.131, 22.82], [6.038, -10.522, 22.82], [3.575, -5.85, 24.821], [2.871, -8.287, 24.821], [5.334, -7.678, 24.821], [7.797, -7.068, 24.821], [1.112, -6.459, 24.821], [2.167, -10.725, 24.821], [4.63, -10.116, 24.821], [7.093, -9.506, 24.821], [0.408, -8.897, 24.821], [6.038, -5.24, 24.821], [3.926, -12.553, 24.821], [-2.759, -11.944, 24.821], [-0.296, -11.334, 24.821]]}, "notes_on_the_results": {"warnings": ["Some of the ceramic's atoms have moments in the joined cell, so its bare slab was relaxed with spin too, from those moments. That lowered it by 0.38 J/m², with moments that ended at up to 0.42 μB. The work to part allows for this, though only roughly, since the two cells' moments needn't be arranged alike. The ceramic's surface energy doesn't.", "By PET-MAD's energies of known phases, these two would react, by 0.31 eV an atom. This is their contact before any new phase has grown."]}, "run_times": ["search of a film's placings with PET-MAD (124 atoms): 78 s on 16 vCPUs (AMD EPYC).", "r²SCAN+rVV10 relaxation of a slab (124 atoms): 262 s on 60 vCPUs (Intel Xeon).", "r²SCAN+rVV10 relaxation of a slab, 5 runs (52 to 72 atoms): 29 to 959 s each on 16 vCPUs (Intel Xeon)."]}